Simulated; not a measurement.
{"formula": "C17H13BF2N2O", "space_group": "P-1", "property": "relaxed structure and formation energy", "method": {"name": "r²SCAN+rVV10", "program": "dft", "known_error": "On molecular and organic crystals with hydrogen in our tests, none with a Hubbard U, it put 14 formation energies 0.1 eV per atom below their measured enthalpies, and made volumes 5% too small, on average. Its competing phases and elements may have used any of our builds. Put on one zero, their energies agreed within 0.13 meV per atom in nine of ten, but about one magnetic run in fifty ended in another state."}, "notes": ["The hull is built from a list of measured and predicted phases of these elements, in the same method. Most of those were relaxed by a learned potential and then loosely by DFT, which in a few left the potential's cell as it was.", "The formation energy leaves out zero-point energy, which matters with so much hydrogen.", "The cohesive energy is relative to free atoms, and not to free molecules.", "An organic compound can lie far above the hull and still keep, since its bonds change only over high barriers.", "The groups are judged by their atoms' distances, and leave out bonds to metals.", "A label such as C1 counts that element's sites, in the structure's order.", "The formation energy is relative to graphite, H₂ molecules, α-rhombohedral B, O₂ molecules, N₂ molecules and F₂ molecules.", "Our list of phases has no other structure of this formula, so none was compared."], "caution": "Some of these results are doubtful; see the notes after them.", "structure": {"cell": {"a": 6.969, "b": 9.918, "c": 10.313, "alpha": 86.18, "beta": 70.38, "gamma": 86.04}, "sites": [["C", "2i", 0.1124, 0.2153, 0.4571], ["C", "2i", 0.1368, 0.1164, 0.3633], ["C", "2i", 0.1497, 0.3489, 0.4106], ["C", "2i", 0.1963, 0.15, 0.2217], ["C", "2i", 0.2112, 0.3838, 0.2701], ["C", "2i", 0.2181, 0.0427, 0.126], ["C", "2i", 0.2342, 0.2852, 0.1761], ["C", "2i", 0.2468, 0.5863, 0.9184], ["C", "2i", 0.2667, 0.0626, 0.9858], ["C", "2i", 0.2659, 0.4863, 0.8279], ["C", "2i", 0.2698, 0.7216, 0.8685], ["C", "2i", 0.2853, 0.9543, 0.8997], ["C", "2i", 0.3067, 0.5164, 0.6867], ["C", "2i", 0.3125, 0.7526, 0.7258], ["C", "2i", 0.3284, 0.6484, 0.6364], ["C", "2i", 0.3397, 0.9782, 0.7519], ["C", "2i", 0.3953, 0.1155, 0.6877], ["H", "2i", 0.0652, 0.1885, 0.5666], ["H", "2i", 0.1119, 0.0118, 0.398], ["H", "2i", 0.1321, 0.4262, 0.4838], ["H", "2i", 0.2134, 0.5609, 0.0269], ["H", "2i", 0.2433, 0.4877, 0.2343], ["H", "2i", 0.2467, 0.3824, 0.8665], ["H", "2i", 0.2656, 0.1883, 0.7216], ["H", "2i", 0.2865, 0.3132, 0.067], ["H", "2i", 0.2941, 0.1626, 0.9385], ["H", "2i", 0.3201, 0.4353, 0.6184], ["H", "2i", 0.3588, 0.6764, 0.5282], ["H", "2i", 0.4455, 0.1099, 0.5761], ["H", "2i", 0.4816, 0.848, 0.2826], ["B", "2i", 0.2134, 0.7951, 0.112], ["O", "2i", 0.187, 0.9203, 0.1845], ["N", "2i", 0.2545, 0.8264, 0.9535], ["N", "2i", 0.3475, 0.8811, 0.671], ["F", "2i", 0.0368, 0.7247, 0.1694], ["F", "2i", 0.3788, 0.7176, 0.1284]], "relaxed_in": "r²SCAN+rVV10", "before_relaxation": {"source": "a measured one from the Crystallography Open Database", "space_group": "P-1", "cell": {"a": 7.091, "b": 10.101, "c": 10.386, "alpha": 86.95, "beta": 70.99, "gamma": 86.7}, "sites": [["C", "2i", 0.1061, 0.2176, 0.4513], ["C", "2i", 0.1298, 0.1185, 0.3589], ["C", "2i", 0.147, 0.3469, 0.4052], ["C", "2i", 0.1932, 0.149, 0.2188], ["C", "2i", 0.2114, 0.3788, 0.2666], ["C", "2i", 0.217, 0.0414, 0.1226], ["C", "2i", 0.2343, 0.2802, 0.1737], ["C", "2i", 0.2485, 0.5888, 0.9165], ["C", "2i", 0.2669, 0.0589, 0.9851], ["C", "2i", 0.2669, 0.4896, 0.827], ["C", "2i", 0.2727, 0.721, 0.867], ["C", "2i", 0.287, 0.9509, 0.8987], ["C", "2i", 0.3081, 0.518, 0.687], ["C", "2i", 0.3166, 0.7501, 0.7261], ["C", "2i", 0.3319, 0.646, 0.6375], ["C", "2i", 0.3417, 0.9728, 0.7516], ["C", "2i", 0.3931, 0.1085, 0.6886], ["H", "2i", 0.0617, 0.1964, 0.5463], ["H", "2i", 0.1028, 0.0296, 0.391], ["H", "2i", 0.131, 0.4143, 0.4687], ["H", "2i", 0.2197, 0.5681, 0.0111], ["H", "2i", 0.2397, 0.4679, 0.2352], ["H", "2i", 0.2513, 0.4002, 0.8606], ["H", "2i", 0.2754, 0.169, 0.7192], ["H", "2i", 0.2781, 0.3022, 0.0789], ["H", "2i", 0.2889, 0.146, 0.9456], ["H", "2i", 0.3195, 0.4481, 0.6268], ["H", "2i", 0.3588, 0.6651, 0.5428], ["H", "2i", 0.4365, 0.1041, 0.5892], ["H", "2i", 0.4989, 0.859, 0.2836], ["B", "2i", 0.2105, 0.7978, 0.1114], ["O", "2i", 0.185, 0.9215, 0.182], ["N", "2i", 0.2563, 0.8262, 0.9521], ["N", "2i", 0.3515, 0.8763, 0.6708], ["F", "2i", 0.0358, 0.7303, 0.1633], ["F", "2i", 0.3685, 0.722, 0.1306]]}}, "values": {"formation_energy_eV_per_atom": -0.317, "energy_above_hull_meV_per_atom": 190, "cohesive_energy_eV_per_atom": 5.37, "band_gap_eV": 1.92, "gap_is_direct": false, "least_direct_gap_eV": 1.95, "density_g_per_cm3": 1.54, "volume_Å3_per_atom": 9.29, "magnetic_order": "none", "covalent_groups_of_non_metals_per_formula_unit": {"C17H13BF2N2O": 1}, "dimensions_of_bonding": 0, "is_polar": false, "nearest_neighbours_Å": {"C–H": 1.08, "C–N": 1.3, "C–O": 1.32, "C–C": 1.37, "B–F": 1.39}, "neighbours": {"C1, C2, C3, C5, C7, C8, C9, C10, C13 and C15": "1 H at 1.08 Å and 2 C at 1.37 to 1.41 Å (C–C–C 119 to 122°)", "C4": "3 C (2 at 1.40 and 1 at 1.47 Å)", "C6": "1 O at 1.32 Å and 2 C at 1.37 and 1.47 Å", "C11, C12, C14 and C16": "1 N at 1.30 to 1.38 Å and 2 C at 1.40 to 1.49 Å", "C17": "3 H at 1.09 Å and 1 C at 1.49 Å", "H1, H2, H3, H4, H5, H6, H7, H8, H9, H10, H11, H12 and H13": "1 C at 1.08 to 1.09 Å", "B": "2 F at 1.39 Å, 1 O at 1.46 Å and 1 N at 1.58 Å", "O": "1 C at 1.32 Å and 1 B at 1.46 Å (C–O–B 126°)", "N1": "2 C at 1.35 and 1.38 Å (120° apart) and 1 B at 1.58 Å", "N2": "2 C at 1.30 and 1.36 Å (119° apart)", "F1 and F2": "1 B at 1.39 Å"}, "lowest_mixture_of_other_formulas": [{"formula": "C", "share_of_atoms": 0.431}, {"formula": "NH4F", "space_group": "P-43m", "share_of_atoms": 0.233, "formation_energy_eV_per_atom": -0.962, "structure_is_from": "our own calculations"}, {"formula": "CH4", "space_group": "I-43m", "share_of_atoms": 0.208, "formation_energy_eV_per_atom": -0.258, "structure_is_from": "the Materials Project"}, {"formula": "NH4B3O5", "space_group": "C2/c", "share_of_atoms": 0.072, "formation_energy_eV_per_atom": -1.793, "structure_is_from": "the Materials Project"}, {"formula": "BNH3F3", "space_group": "Pbca", "share_of_atoms": 0.044, "formation_energy_eV_per_atom": -1.88, "structure_is_from": "the Materials Project"}, {"formula": "BN", "space_group": "P6_3/mmc", "share_of_atoms": 0.011, "formation_energy_eV_per_atom": -1.409, "structure_is_from": "the Materials Project"}], "energy_above_that_mixture_meV_per_atom": 190}, "measured": ["Measured at 100 K: a = 7.091 Å, b = 10.101 Å, c = 10.386 Å, α = 86.95°, β = 70.99° and γ = 86.70° (Liao et al., Chemical communications (Cambridge, England), 2015; COD 7116462). The relaxed volume is 4.6% smaller. In the measured cell, the relaxed fractional coordinates put every atom but H within 0.09 Å of its measured place, and every H within 0.23 Å. A measured place of H is often rough, above all where it was found with X-rays, which hardly see H and put it too near the atom that it is bonded to."], "notes_on_the_results": {"notes": ["DFT reaches this structure both by itself and after a learned potential has taken the relaxation's first steps. No distortion of lower symmetry was looked for, except any that an order of spins or orbitals brings, so the crystal may be unstable against one.", "The strongest bonds, judged by their lengths, form separate C₁₇H₁₃BON₂F₂ groups, and the shortest contact between those is H–H at 2.17 Å. Between atoms other than H it is C–F at 3.06 Å.", "The NH₄F in the mixture lies 11 meV per atom below a measured form, which is in space group P6_3mc (COD 2107259).", "No moments survive from a start with parallel spins.", "The band gap is indirect, from the zone-boundary point k = (0.5, 0, 0.5) to the zone-boundary point k = (0, 0.5, 0). The least direct gap lies at a point near k = (0.28, −0.29, 0). Here k is in the reciprocal axes of the conventional cell.", "In our tests on crystals of molecules, so narrow a gap in r²SCAN+rVV10 was typically 25 to 40% narrower than HSE06's, which may itself be too narrow."]}, "run_times": {"relaxation_and_ground_state": ["The learned potential PET-MAD, first guess at the structure, which DFT may not use (72 atoms): 72 s on 4 vCPUs (AMD EPYC).", "r²SCAN+rVV10 single point, 2 runs (72 atoms, 18 k-points, spin-polarised): 19 to 42 s each on 16 vCPUs.", "r²SCAN+rVV10 relaxation, 5 runs (72 atoms): from 10 s (12 k-points, 5 steps) to 3.2 min (18 k-points, 16 steps) on 16 vCPUs, summing to 5.1 min.", "r²SCAN+rVV10 single point with band energies, 2 runs (72 atoms, 18 k-points): 17 s (bands at 45 k-points) and 56 s (bands at 78 k-points) on 16 vCPUs.", "Together these used 2.0 vCPU-hours."]}}